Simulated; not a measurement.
{"property": "capture of carriers at a defect's level", "host": "α-Al₂O₃", "formula": "Al2O3", "space_group": "R-3c", "defect": "F on a site of O next to a vacancy of O", "symbol": "F_O–v_O", "level": "(-1/-2)", "series": ["Capture at the levels of F_O–v_O in α-Al₂O₃", "Capture at the (-1/-2) level of F_O in α-Al₂O₃, alone and with a neighbouring defect", "Capture at the (-1/-2) level of v_O in α-Al₂O₃, alone and with a neighbouring defect"], "method": "Every value is calculated by DFT, and not measured, in our plane-wave PAW DFT code. Each is under its method's name: the screened hybrid HSE06; DD-r²SCAN, which is r²SCAN with a share of 1/ε∞ = 0.322 of unscreened exact exchange; the middle-range hybrid HISS; or plain r²SCAN, whose gap is too narrow. The cell has 190 sites, on r²SCAN's lattice, with one mean-value k-point and smooth cutoffs centred on 510 eV (HSE06 and HISS) and 570 eV (DD-r²SCAN and r²SCAN). Each charge's start came from a search of many sites, shapes and spins in r²SCAN and HSE06, on an earlier build. HSE06 relaxed those starts. To find two states that a downhill path joins, one charge's structure is then given the other charge and relaxed. Each method relaxed both states at those spins, and followed each along the line through the minima, with closed shells kept unpolarised. Lower electronic states were searched for at both minima's structures, and not at the other points. The points take a looser SCF tolerance than the default, which moved a test's energy by under 0.2 meV. Where the carrier leaves its orbital on the defect, the difference of the two curves is extended as a straight line. Levels have Kumagai and Oba's correction (Phys. Rev. B 89, 195205), and count from that method's own band edges. The ions beyond the cell are added, as a second vibration that a point charge displaces, to the relaxation energies, Huang–Rhys factors, light, barriers and cross-sections. Cross-sections follow Alkauskas, Yan and Van de Walle (Phys. Rev. B 90, 075202), on each method's anharmonic curves. All take HSE06's electron–phonon coupling with the bands within 26 meV of the edge, uncorrected for the cell's charge, and a point charge's Sommerfeld factor at HSE06's harmonic mean mass. That analysis is by our own code. There is no spin–orbit coupling, dispersion term, vibrational entropy or narrowing of the gap by vibrations.", "lab_check": {"result": "This kind missed most of the marks that were set before it was compared with measurements. Only its levels passed. The figures are HSE06's, mostly for Si, Ge and GaN, and no gate oxide or silicon nitride was checked.", "levels": "Passed in HSE06 and DD-r²SCAN, and missed in the other two. 55 of 57 were found, and missed by 0.13 eV on average (10% of the gap), and by up to 0.67. DD-r²SCAN's missed by 0.13, HISS's by 0.18 and r²SCAN's by 0.28. Differences within a host missed by 0.14 eV, which is 90% of their mean size, though those over 0.2 eV had the right sign in 93% of pairs. The only three in oxides (Ga₂O₃ and ZnO) were all about 0.4 eV too shallow (34 to 71% of their depth). HSE06's gaps of GaN and AlN are 8% too narrow, and the other hybrids' 5 to 16% too wide. Oxides' gaps may be further off.", "relaxation_energies": "Missed. 20 were too large by 0.17 eV on average (53% of the measured mean), as an offset and not a factor, and the other hybrids' were larger still. In GaN about 0.07 eV of that comes from how the measured ones are defined. Changes within a host were good to 28%, and those over 0.1 eV had the right sign in 96% of pairs. Ten phonon energies were 37% too low, largely as they leave out the ions beyond the cell.", "light": "Missed. All 16 energies were too low, by 0.45 eV on average (17%; DD-r²SCAN's missed by 12% and HISS's by 11%) and by up to 1.3 in ZnO, though changes over 0.2 eV within a host all had the right sign. Ten widths in GaN were within 11% on average, but their order was unreliable.", "cross_sections": "Missed badly. 30 of 44 got a value. The 16 that release under three times their relaxation energy were off by a median factor of 10, and by up to 10⁵. The other 14 were off by a median factor of about 6,000, and by up to 10¹⁰ or more, nearly all too low, as were all 7 at attractive centres.", "barriers": "Missed. The cross-sections' own had a value for only 11, which missed by 0.02 eV on average, or as much as their size. Of the 16 classical barriers on the curves, 8 were under 0.1 eV, and the rest were 0.12 to 2.3 eV. So a high barrier or a small cross-section here doesn't show that the real capture is slow."}, "known_error": "A random sample, of 69 levels of 25 defects, was repeated in HSE06 in a cell about twice as large, at one k-point. In gaps over 2 eV the levels moved by 0.3% of the gap on average, the relaxation energies by 1.5% of their mean and the barriers by 5% of theirs. In narrower gaps those were 1.3%, 7% and 27%, the last mostly in a few cases. Cross-sections typically moved under twofold, but at worst by over 10⁵ (in Ge). By the later, fuller set of those repeats, about one in nine distances between the minima, and one in seven Huang–Rhys factors, moved by 10% or more. Searching 26 crossings in all coordinates changed their barriers by about 20% of their mean, and lowered 5 by over 0.1 eV. In a small cell, VASP's HSE06 repeated 172 sums of the two relaxation energies to 0.3% of their mean in the wider gaps, and to 0.5% in the narrower. In one more it ended in another electronic state, and was 55% higher. A barrier that rests on an extended curve is rough. Searching 61 defects again, with three times the random moves, found a lower state at 7 of their 183 stable charges (4%).", "definitions": "Q is the mass-weighted distance along the straight line from the higher charge's minimum (x = 0) to the lower's (x = 1). A charge's relaxation energy is its energy at the other's structure above its own minimum. Its phonon energy is from the cell's curvature along Q about that minimum, and its Huang–Rhys factor counts the phonons in its relaxation. A barrier on the curves is the least classical energy at which the two states meet, with the carrier at its band's edge. Tunnelling or a crossing off the line can make a real activation energy far lower, and a repulsive centre's field adds to it. Marcus's is (released − λ)²/4λ, for the mean relaxation energy λ, where the two are within twofold. A capture is inverted if it releases more than the final charge's relaxation energy. Light's energies are vertical ones, between the level and that band's edge. They're given where they lie in the gap and both charges keep the carrier on the defect, and don't show that it glows. A width is at half height, for a Gaussian. It takes one vibration along the line for all those in the cell, and so is narrower than they would give wherever soft and stiff ones both take part. A cross-section is for direct capture by many phonons alone, into one final structure, and is the coefficient over √(3kT/m), with the density-of-states mass. It leaves out capture through excited or hydrogen-like states, other vibrations, Auger capture and light, so a real one can be far larger. The carrier is taken to be in its band, though many oxides trap holes by themselves. A host's atom between the sites, with an empty site beside it, has sometimes just swung aside by about 1 Å, with its bonds whole. A small v is a vacancy.", "notes_with_values_in_HSE06_unless_they_name_another_method": ["Some of these results are doubtful; see the notes after them."], "band_gap_eV": {"HSE06": 8.11, "DD-r²SCAN": 10.15, "HISS": 9.45, "r²SCAN": 7.15}, "level_above_valence_band_eV": {"HSE06": 7.92, "DD-r²SCAN": 9.04, "HISS": 8.69, "r²SCAN": 7.13}, "distance_between_the_minima_u½Å": {"HSE06": 1.89, "DD-r²SCAN": 1.99, "HISS": 1.97, "r²SCAN": 1.86}, "longest_move_of_an_atom_Å": {"HSE06": 0.21, "DD-r²SCAN": 0.23, "HISS": 0.22, "r²SCAN": 0.21}, "part_of_each_relaxation_energy_from_ions_beyond_the_cell_eV": 0.39, "states": [{"charge": -1, "net_spin_μB": 0, "structure_in_HSE06": "One F lies 0.47 Å from a 4-fold site of O, with 3 Al at 1.72 to 2.16 Å. A 4-fold site of O is empty, 3.08 Å from the F. Of the host's other atoms, these have drawn together: Al–Al from 3.50 to 2.86 Å and Al–Al from 3.22 to 2.60 Å. Of the host's other atoms, these have drawn apart: O–Al from 1.97 to 2.80 Å.", "relaxation_energy_eV": {"HSE06": 1.45, "DD-r²SCAN": 1.55, "HISS": 1.55, "r²SCAN": 1.43}, "phonon_energy_meV": {"HSE06": 51, "DD-r²SCAN": 51, "HISS": 51, "r²SCAN": 51}, "Huang_Rhys_factor": {"HSE06": 24.0, "DD-r²SCAN": 26.0, "HISS": 26.0, "r²SCAN": 24.0}}, {"charge": -2, "net_spin_μB": 1, "structure_in_HSE06": "One F lies 0.43 Å from a 4-fold site of O, with 3 Al at 1.72 to 2.17 Å. Of the host's other atoms, these have drawn together: Al–Al from 3.50 to 2.63 Å and Al–Al from 3.22 to 2.44 Å. Of the host's other atoms, these have drawn apart: O–Al from 1.97 to 3.03 Å.", "relaxation_is_a_rough_one_from_an_extended_curve_in": "HSE06 and r²SCAN", "relaxation_energy_eV": {"HSE06": 1.3, "DD-r²SCAN": 1.48, "HISS": 1.49, "r²SCAN": 1.33}, "phonon_energy_meV": {"HSE06": 50, "DD-r²SCAN": 50, "HISS": 51, "r²SCAN": 49}, "Huang_Rhys_factor": {"HSE06": 22.0, "DD-r²SCAN": 25.0, "HISS": 25.0, "r²SCAN": 22.0}}], "electron_capture": {"reaction": "F_O–v_O(-1) + e⁻ → F_O–v_O(-2)", "centre": "repulsive", "energy_released_eV": {"HSE06": 0.19, "DD-r²SCAN": 1.11, "HISS": 0.76, "r²SCAN": 0.02}, "barrier_rests_on_an_extended_curve_in": "r²SCAN", "barrier_on_the_curves_eV": {"DD-r²SCAN": 0.03}, "Marcus's_barrier_eV": {"HSE06": 0.25, "DD-r²SCAN": 0.03, "HISS": 0.1, "r²SCAN": 0.34}, "absorbed_light_that_frees_the_carrier_eV": {"HSE06": 1.64, "DD-r²SCAN": 2.66, "HISS": 2.31, "r²SCAN": 1.44}, "direct_multiphonon_cross_section_at_300_K_cm²": {"HSE06": 7.5e-21, "DD-r²SCAN": 3.6e-17, "HISS": 3.1e-18, "r²SCAN": 3.3e-22}, "its_range_among_the_hybrids_in_decades": 3.7, "in_HSE06": {"coupling_eV_per_u½Å": 0.042, "coupling_taken_at": "F_O–v_O(-2)", "Sommerfeld_factor_at_300_K": 0.011, "coefficient_at_300_K_cm³_per_s": 1.4e-13, "cross_section_cm²": {"150 K": 8.3e-23, "450 K": 1e-19}, "its_activation_energy_near_300_K_eV": 0.18}}, "hole_capture": {"reaction": "F_O–v_O(-2) + h⁺ → F_O–v_O(-1)", "centre": "attractive", "energy_released_eV": {"HSE06": 7.92, "DD-r²SCAN": 9.04, "HISS": 8.69, "r²SCAN": 7.13}, "barrier_rests_on_an_extended_curve_in": "HSE06", "barrier_on_the_curves_eV": {"HSE06": "over 2.5", "DD-r²SCAN": "over 2.5", "HISS": "over 2.5", "r²SCAN": "over 2.5"}, "Marcus's_barrier_eV": {"HSE06": "over 2.5", "DD-r²SCAN": "over 2.5", "HISS": "over 2.5", "r²SCAN": "over 2.5"}, "emitted_light_eV": {"HSE06": 6.47, "DD-r²SCAN": 7.49, "HISS": 7.14, "r²SCAN": 5.71}, "its_width_at_0_K_eV": {"HSE06": 0.72, "DD-r²SCAN": 0.74, "HISS": 0.74, "r²SCAN": 0.72}, "doubts_on_the_cross_section": "In HSE06 the capture releases over three times its relaxation energy, where one vibration gives far too little, and other routes usually take over. An attractive centre often captures much faster through its hydrogen-like states.", "direct_multiphonon_cross_section_at_300_K_cm²": {"HSE06": "under 1e-24", "DD-r²SCAN": "under 1e-24", "HISS": "under 1e-24", "r²SCAN": "under 1e-24"}, "in_HSE06": {"coupling_eV_per_u½Å": 0.049, "coupling_taken_at": "F_O–v_O(-2)", "Sommerfeld_factor_at_300_K": 31.0}}, "agreement_between_methods": {"the_level_lies": {"in the gap's upper half": "HSE06, DD-r²SCAN, HISS and r²SCAN"}, "the_lower_barrier_on_the_curves_is": {"the electron's": "HSE06, DD-r²SCAN, HISS and r²SCAN"}, "the_electron's_capture_is": {"not inverted": "HSE06, DD-r²SCAN, HISS and r²SCAN"}, "the_hole's_capture_is": {"inverted": "HSE06, DD-r²SCAN, HISS and r²SCAN"}, "range_of_λ_among_the_hybrids_as_percent_of_its_mean": 10}, "atoms_in_HSE06": {"orbital_that_takes_the_carrier": "By Löwdin's projections at x = 0.5 and one k-point, which can make like atoms differ, it has 28% on Al1 (mostly p), 20% on Al5 (mostly p) and 14% on Al4 (mostly p), and 4% on the half of the atoms that is furthest from the defect.", "bonds_and_near_distances_that_change_most_Å_from_-1_to_-2": ["O4–Al1 2.115 → 2.467", "Al1–Al5 2.86 → 2.63", "O6–Al4 2.045 → 2.153", "O4–Al3 1.997 → 1.891", "Al7–O5 1.971 → 1.868", "Al5–O3 2.028 → 2.113", "Al5–O2 1.948 → 2.028"], "columns": "atom | place at x = 0, in Å from the defect's middle | move to x = 1, in Å | moments at x = 0 and 1, in μB", "nearest_atoms": ["F1 | -0.33 -0.78 1.29 | 0.01 0.01 -0.03 | 0.00 0.00", "Al1 | 1.00 -0.08 -0.87 | -0.09 0.08 -0.18 | 0.00 0.25", "Al2 | -1.23 -2.13 1.87 | 0.01 0.01 -0.01 | 0.00 0.00", "Al3 | 1.30 -0.65 2.19 | 0.03 0.03 -0.03 | 0.00 0.00", "Al4 | 1.27 2.14 -2.19 | 0.01 0.03 0.09 | 0.00 0.12", "Al5 | -1.07 0.82 -2.63 | 0.05 -0.04 -0.03 | 0.00 0.15", "Al6 | -1.13 0.78 0.02 | 0.01 0.01 -0.04 | 0.00 0.05", "O1 | 0.32 -2.02 3.14 | 0.00 0.01 -0.01 | 0.00 0.00", "O2 | -1.82 2.05 -1.31 | -0.01 0.01 0.01 | 0.00 0.01", "O3 | -1.98 -0.50 -1.39 | -0.06 -0.05 0.01 | 0.00 0.04", "O4 | 1.95 0.69 0.86 | 0.11 0.00 0.17 | 0.00 0.05", "O5 | -0.39 -0.69 -3.46 | -0.05 -0.07 -0.11 | 0.00 0.06", "O6 | 2.08 0.92 -3.61 | 0.02 -0.01 -0.02 | 0.00 0.00", "Al7 | -1.12 -1.97 -4.77 | 0.00 -0.02 -0.03 | 0.00 0.01"]}, "curves_in_HSE06": {"columns": "x | Q in u½Å | the cell's energy in eV above its own minimum, of F_O–v_O(-1) | of F_O–v_O(-2). Brackets mark a point that the curve leaves out, as one charge's electrons are changing their state there or before it, and a dash one that wasn't obtained.", "points": ["-1.42 | -2.69 | 2.633 | –", "-1.07 | -2.03 | 1.425 | –", "-0.72 | -1.37 | 0.617 | (1.560)", "-0.36 | -0.68 | 0.148 | (1.086)", "0.00 | 0.00 | 0.000 | (0.811)", "0.25 | 0.47 | 0.067 | 0.530", "0.50 | 0.95 | 0.267 | 0.250", "0.75 | 1.42 | 0.596 | 0.064", "1.00 | 1.89 | 1.053 | 0.000", "1.37 | 2.59 | 1.967 | 0.149", "1.74 | 3.30 | 3.173 | 0.608", "2.12 | 4.01 | 4.697 | 1.407", "2.51 | 4.75 | (6.526) | 2.607"]}, "host_crystal": {"primitive_cell_Å": ["-4.7596 0.0000 0.0000", "2.3798 -4.1219 0.0000", "-2.3798 1.3740 4.3321"], "supercell_matrix": [[-2, -3, -1], [0, 2, -1], [3, 0, -1]], "nearest_image_Å": 12.7, "means_over_directions_in_r²SCAN": {"optical_permittivity": 3.1, "static_permittivity": 10.1, "mean_longitudinal_optical_phonon_meV": 108}, "masses_of_one_band_and_valley_in_HSE06": {"electron": {"density_of_states": 0.38, "harmonic_mean": 0.38}, "hole": {"density_of_states": 2.1, "harmonic_mean": 0.9}}}, "notes_on_the_results": {"notes_with_values_in_HSE06_unless_they_name_another_method": ["At the other charge's structure F_O–v_O(-1) has a lower electronic state than the one whose values are given: by 0.08 eV in DD-r²SCAN (net spin 0 μB) and 0.06 eV in r²SCAN (net spin 0 μB).", "The search for starts, in HSE06 or r²SCAN, met a state well under its own lowest F_O–v_O(-2), at this charge or another, in which the host had rearranged further or another defect had formed. That state wasn't taken as a start."]}, "run_times": ["HSE06 relaxation and search for lower electronic states in our DFT code, 3 runs (189 atoms): 18 to 21 s each on one H100.", "HSE06 in our DFT code: both charges' relaxations, the points of both curves, and the searches for lower electronic states (189 atoms): 170 s on one H100.", "HSE06 relaxation of the perfect supercell, and band edges in the primitive cell, in our DFT code (190 atoms): 22 s on one H200.", "HSE06 electron–phonon couplings with the band edges in our DFT code (189 atoms): 108 s on one H100.", "DD-r²SCAN in our DFT code: both charges' relaxations, the points of both curves, and the searches for lower electronic states (189 atoms): 251 s on one H100.", "DD-r²SCAN relaxation of the perfect supercell, and band edges in the primitive cell, in our DFT code (190 atoms): 15 s on one H100.", "HISS in our DFT code: both charges' relaxations, the points of both curves, and the searches for lower electronic states (189 atoms): 191 s on one H100.", "HISS relaxation of the perfect supercell, and band edges in the primitive cell, in our DFT code (190 atoms): 28 s on one H200.", "r²SCAN in our DFT code: both charges' relaxations, the points of both curves, and the searches for lower electronic states (189 atoms): 885 s on 32 vCPUs (AMD EPYC 9755).", "r²SCAN relaxation of the perfect supercell, and band edges in the primitive cell, in our DFT code (190 atoms): 20 s on 32 vCPUs (Intel Xeon)."]}